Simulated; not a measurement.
{"film": "amorphous In–Ga–Zn oxide (In:Ga:Zn = 5:1:6)", "defect": "an oxygen vacancy", "method": "Plane-wave PAW DFT in VASP 6.6.1, with the potentials In_d, Ga_d_GW, Zn, O and H, at 450 eV, in a periodic amorphous cell of about 72 metal atoms, made self-consistent at the one k-point (¼, ¼, ¼). Each run begins with a rough one in PBEsol, which in a charged cell gives a BRMIX warning, as it starts from neutral atoms. Every run is a single point at a structure that r²SCAN relaxed in our DFT code, in a cell that a learned potential had quenched. A defect's structure is a minimum from a search about one site. It needn't be the lowest there, nor its charge the stable one. The cell has one defect for about 100 O, and a uniform background cancels any charge. Its O are matched to the perfect film's by the least movement, which also names any vacant site, and a distance from the defect is from the nearest of that site and its H. r²SCAN and LAK are meta-GGAs, and HSE06 is a screened hybrid. A hyperfine coupling, as ESR or ENDOR sees it, is between the cell's one unpaired electron and a nucleus, with the atoms at rest, scalar relativity and no spin–orbit coupling. It has an isotropic (Fermi contact) part and a dipolar one, and its principal values include both. The core's polarisation is included for O, and left out for the metals. The nuclear g-factors are 5.586 for ¹H, −0.758 for ¹⁷O, 1.231 for ¹¹⁵In, 1.344 for ⁶⁹Ga and 0.350 for ⁶⁷Zn, from PySCF's table. An atom's spin is that within its own sphere, so the atoms' spins add up to less than one, and H's small sphere holds only about 37% of a neutral H atom's. The spread is the share of the atoms over which the spin lies, by the participation ratio of their spins' sizes. The pattern's standard deviation is that in field of all the ESR lines together, resolved splittings included, from the couplings of all the cell's In, Ga and H, taken as those isotopes, over all directions, at a g of 2 and in a much greater field. It isn't one line's width, and where one nucleus gives most of it, ESR may see separate lines. In, Ga and Zn count as bonded to O within 2.65, 2.35 and 2.5 Å, and to H within 2.45, 2.2 and 2.25, and H to O within 1.3.", "film's_making": "The film is modelled by 7 cubic, periodic and stoichiometric cells of 162 atoms, with no surface and no hydrogen of their own. A learned potential cooled each from a melt, at 10 K/ps from 1,900 to 700 K, at no pressure. 1 more of this film's cells was dropped for beginning to crystallise. r²SCAN relaxed the cells to zero pressure, though a cube keeps a shear stress of about 1 GPa, and aged them: it put a vacancy (neutral, and +2) or a proton at each O, or a hydride beside each metal atom, relaxed, undid that and relaxed again, and kept any form that was over 0.04 eV lower with no O–O or metal–metal bond. A wider search can still find lower ones. A sputtered or ALD film isn't made so, and its structure may differ.", "known_errors": "Such a form is almost never the stable one, and many sites have none. Of about 2,100, 99% lay over the mean of the two neighbouring charges in HSE06, and a neutral H atom by 1.7 to 3.2 eV. In eight small radicals in r²SCAN, each element's largest principal values were on average within 3% of those of PySCF with all electrons. In another, whose spin lies in a p orbital of O, r²SCAN's isotropic part there was 50% too large, and HSE06's 4%. At a Zn with spin in its d shell, the core's term that is left out can exceed the isotropic coupling. In six defects' cells in r²SCAN, four k-points moved the largest isotropic coupling by at most 3%, though in three the gap closed, so a larger cell, which wasn't tried, might not hold the electron so. LAK's and HSE06's values are at r²SCAN's structure, and would differ at their own. No second code has repeated a film.", "lab_check": "Against the largest principal values at ten nuclei, of interstitial Zn in ZnSe, H in CaF₂, muonium in MgO and the radicals ZnH, GaO and InO, HSE06's median miss was 5%, with eight within 30%, which passes our bars of 15% and three quarters. r²SCAN's was 5%, and LAK's 6%. But the only Ga and In among them, in GaO and InO, were 46 and 68% too small in HSE06, 30 and 44% in r²SCAN, and 10 and 12% in LAK. We found no measured coupling of a vacancy, or in a film.", "series": "Hyperfine couplings: oxygen vacancies in amorphous In–Ga–Zn oxide (In:Ga:Zn = 5:1:6)", "cell": {"name": "cell 5, site 76", "atoms_with_no_defect": "In30 Ga6 Zn36 O90", "side_Å": 12.78, "film's_density_g/cm³": 6.14}, "charge": "+1", "metals_about_the_vacant_site_in_the_perfect_film": "Zn4", "atoms_within_4_Å_of_the_defect_or_described_below,_by_their_numbers_in_this_cell,_xyz_in_Å": "the vacant site: 0.00 0.00 0.00; Zn 65: -0.49 1.63 -0.69; Zn 51: 1.47 -0.01 1.11; Zn 54: -1.55 -0.60 0.96; Zn 37: 0.54 -1.20 -1.67; O 79: 1.69 -1.57 -0.07; O 152: -0.88 -0.06 -2.42; O 115: -0.66 -1.84 2.11; O 95: 1.98 1.92 1.01; O 81: -2.74 -1.24 -0.46; O 114: 0.97 2.28 -1.80; O 74: -0.81 3.05 0.73; O 145: -3.02 0.59 1.33; O 124: -2.34 2.05 -1.31; O 143: 1.98 -0.36 -2.74; O 137: -0.65 -2.75 -1.90; Ga 35: -2.18 -1.43 -2.20; O 94: 1.57 -0.26 3.17; Zn 66: 1.23 -3.47 0.30; Zn 50: -2.23 2.26 1.92; O 98: 3.84 0.54 -0.51; Ga 30: 0.17 -1.42 3.69; Zn 58: 0.98 1.36 -3.61; In 1: -1.62 -3.72 2.35", "about_this_form": ["In r²SCAN this form's highest filled level lies over the conduction edge or within 0.6 eV of it, so in a larger cell the band may take its electrons."], "electrons": "one more than O²⁻, OH⁻, H⁻ and H₂ need", "spin's_spread": {"r²SCAN": 0.1, "LAK": 0.089, "HSE06": 0.079}, "atom_with_the_most_spin_in_its_sphere": {"r²SCAN": "Zn 54", "LAK": "Zn 54", "HSE06": "Zn 54"}, "nuclei,_which_are_any_H_and_the_atoms_with_the_most_spin_or_contact_density": [{"nucleus": "⁶⁷Zn of atom 54", "neighbours": "O at 1.90, 1.93 and 1.96 Å; nearest metal Zn at 2.97 Å", "from_the_defect_Å": 1.92, "in_the_perfect_film": "O at 1.92, 1.93, 1.96 and 1.99 Å; nearest metal Zn at 3.02 Å", "moved_from_there_Å": 0.13, "spin_in_s,_p_and_d": {"r²SCAN": "0.032 0.038 0.012", "LAK": "0.032 0.041 0.012", "HSE06": "0.036 0.041 0.011"}, "isotropic_coupling_MHz": {"r²SCAN": 145, "LAK": 140, "HSE06": 154}, "principal_values_MHz": {"r²SCAN": [135, 139, 160], "LAK": [130, 134, 157], "HSE06": [144, 148, 170]}}, {"nucleus": "⁶⁷Zn of atom 65", "neighbours": "O at 1.95, 1.99, 2.04 and 2.44 Å; nearest metal Zn at 2.97 Å", "from_the_defect_Å": 1.84, "in_the_perfect_film": "O at 1.91, 1.95, 1.99 and 2.04 Å; nearest metal In at 3.04 Å", "moved_from_there_Å": 0.21, "spin_in_s,_p_and_d": {"r²SCAN": "0.031 0.031 0.007", "LAK": "0.032 0.034 0.007", "HSE06": "0.035 0.034 0.006"}, "isotropic_coupling_MHz": {"r²SCAN": 140, "LAK": 137, "HSE06": 150}, "principal_values_MHz": {"r²SCAN": [133, 134, 152], "LAK": [129, 130, 151], "HSE06": [143, 144, 164]}}, {"nucleus": "⁶⁷Zn of atom 51", "neighbours": "O at 1.97, 2.00 and 2.07 Å; nearest metal Zn at 2.86 Å", "from_the_defect_Å": 1.85, "in_the_perfect_film": "O at 1.94, 2.02, 2.07 and 2.15 Å; nearest metal Zn at 2.81 Å", "moved_from_there_Å": 0.18, "spin_in_s,_p_and_d": {"r²SCAN": "0.020 0.018 0.013", "LAK": "0.018 0.019 0.014", "HSE06": "0.023 0.020 0.012"}, "isotropic_coupling_MHz": {"r²SCAN": 92, "LAK": 80, "HSE06": 100}, "principal_values_MHz": {"r²SCAN": [86, 90, 101], "LAK": [73, 76, 90], "HSE06": [93, 97, 110]}}, {"nucleus": "¹⁷O of atom 79", "neighbours_(and_how_many_O_each_metal_has)": "Zn at 1.97 Å (3 O), Zn at 1.99 Å (4 O), Zn at 2.00 Å (4 O), In at 2.33 Å (6 O)", "from_the_defect_Å": 2.31, "in_the_perfect_film": "Zn at 1.98 Å (5 O), Zn at 2.02 Å (4 O), In at 2.20 Å (6 O), In at 2.33 Å (5 O)", "moved_from_there_Å": 0.65, "spin_in_s,_p_and_d": {"r²SCAN": "0.005 0.037 0.000", "LAK": "0.005 0.040 0.000", "HSE06": "0.006 0.036 0.000"}, "isotropic_coupling_MHz": {"r²SCAN": -47.2, "LAK": -48.0, "HSE06": -50.0}, "principal_values_MHz": {"r²SCAN": [-39.9, -40.2, -61.4], "LAK": [-40.6, -41.0, -62.4], "HSE06": [-42.5, -42.7, -64.8]}}, {"nucleus": "¹⁷O of atom 95", "neighbours_(and_how_many_O_each_metal_has)": "Zn at 2.00 Å (3 O), In at 2.11 Å (5 O), Zn at 2.17 Å (5 O), In at 2.31 Å (6 O)", "from_the_defect_Å": 2.94, "in_the_perfect_film": "In at 2.09 Å (5 O), Zn at 2.15 Å (4 O), Zn at 2.16 Å (5 O), In at 2.26 Å (6 O)", "moved_from_there_Å": 0.08, "spin_in_s,_p_and_d": {"r²SCAN": "0.004 0.036 0.000", "LAK": "0.004 0.039 0.000", "HSE06": "0.005 0.032 0.000"}, "isotropic_coupling_MHz": {"r²SCAN": -39.5, "LAK": -38.8, "HSE06": -40.8}, "principal_values_MHz": {"r²SCAN": [-32.3, -32.6, -53.5], "LAK": [-31.7, -32.0, -52.8], "HSE06": [-34.1, -34.2, -54.2]}}, {"nucleus": "¹¹⁵In of atom 1", "neighbours": "O at 2.08, 2.10, 2.12, 2.17 and 2.18 Å; nearest metal In at 3.09 Å", "from_the_defect_Å": 4.69, "in_the_perfect_film": "O at 2.09, 2.09, 2.11, 2.16 and 2.19 Å; nearest metal In at 3.09 Å", "moved_from_there_Å": 0.08, "spin_in_s,_p_and_d": {"r²SCAN": "0.004 0.003 0.001", "LAK": "0.004 0.003 0.001", "HSE06": "0.004 0.003 0.001"}, "isotropic_coupling_MHz": {"r²SCAN": 122, "LAK": 99, "HSE06": 108}, "principal_values_MHz": {"r²SCAN": [118, 119, 128], "LAK": [95, 95, 105], "HSE06": [105, 105, 115]}}], "ESR_pattern's_standard_deviation_mT": {"whole": {"r²SCAN": 21.9, "LAK": 16.1, "HSE06": 18.5}, "without_the_nucleus_that_adds_most": {"r²SCAN": 18.0, "LAK": 12.6, "HSE06": 14.9}}, "run_times": ["r²SCAN single point with spin, and hyperfine couplings, in VASP (161 atoms): 2,666 s on 16 vCPUs (AMD EPYC).", "LAK single point with spin, and hyperfine couplings, in VASP (161 atoms): 1,914 s on 16 vCPUs (AMD EPYC).", "HSE06 single point with spin, and hyperfine couplings, in VASP (161 atoms): 4,679 s on 32 vCPUs (Intel Xeon)."]}